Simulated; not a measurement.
{"formula": "CaAg(CO3)2", "space_group": "C2/c", "property": "electronic permittivity and Born charges", "method": {"name": "HSE06 perturbation theory, with the ions held, on the structure from r²SCAN, in its magnetic order", "program": "dft", "known_error": "In our tests of HSE06 on 15 magnetic insulators, beside four in which it gave no value or didn't finish, the electronic permittivity was typically 6% from the measured one, and no crystal's mean error was much over 10%, except in two compounds of Eu, whose values were 20 and 51% too high, but no tested crystal had a moment on a 4d or 5d metal."}, "notes": ["The indices and the reflectance, at normal incidence, hold well below the gap and above the vibrations, and the polarisability is by Clausius and Mossotti's relation. A single permittivity is a mean over directions, and the single index and the reflectance follow from the mean electronic permittivity. The principal indices are listed lowest first, and the birefringence is their spread.", "Tensors have x along a and y in the plane of a and b, and a Born tensor is that of the atom at its site's listed position, with a row for each direction of the field. An element's sites are numbered in the structure's order.", "The remaining notes are on the crystal's structure and ground state.", "r²SCAN can choose the wrong magnetic order, or give one to a crystal that really has none."], "caution": "Some of these results are doubtful; see the notes after them.", "structure": {"cell": {"a": 7.992, "b": 10.203, "c": 6.332, "beta": 107.69}, "sites": [["Ag", "4e", 0, 0.1122, 0.25], ["Ca", "4e", 0, 0.5944, 0.25], ["C", "8f", 0.2464, 0.1504, 0.7335], ["O", "8f", 0.1263, 0.4089, 0.1277], ["O", "8f", 0.1287, 0.0783, 0.5974], ["O", "8f", 0.2335, 0.2751, 0.7286]], "relaxed_in": "r²SCAN", "starting_structure": "a calculated one from the Alexandria database"}, "values": {"electronic_permittivity": 5.01, "refractive_index": 2.24, "principal_refractive_indices": [1.725, 1.919, 2.894], "birefringence": 1.169, "reflectance_below_the_gap": 0.146, "electronic_polarisability_Å3_per_formula_unit": 16.8, "electronic_permittivity_tensor": [[3.47, 0, 1.56], [0, 3.68, 0], [1.56, 0, 7.88]], "born_charges_e": [{"site": "Ag", "mean": 2.93, "tensor": [[2.28, 0, 0.87], [0, 2.05, 0], [0.63, 0, 4.45]]}, {"site": "Ca", "mean": 2.79, "tensor": [[2.69, 0, 0.21], [0, 2.45, 0], [0.56, 0, 3.23]]}, {"site": "C", "mean": 2.77, "tensor": [[1.64, 1.36, 1.52], [-0.26, 3.76, 0.07], [2.27, 3.28, 2.91]]}, {"site": "O1", "mean": -2.06, "tensor": [[-1.66, 0.3, -0.93], [0.52, -1.59, 0.42], [-1.93, 0.04, -2.92]]}, {"site": "O2", "mean": -1.82, "tensor": [[-1.01, -0.92, -1.05], [-0.55, -1.57, -0.52], [-0.22, -1.09, -2.88]]}, {"site": "O3", "mean": -1.75, "tensor": [[-1.46, -0.66, -0.09], [0.04, -2.84, 0.04], [-0.71, -1.82, -0.95]]}]}, "ground_state": {"method": "r²SCAN", "program": "dft", "energy_above_hull_meV_per_atom": 35, "magnetic_order": "antiferromagnetic"}, "notes_on_the_results": {"notes": ["Where the gap without exact exchange is narrow or closed, as it is here, HSE06's electronic permittivity can be far off.", "The structure's stability wasn't tested in HSE06. In r²SCAN a vibration at Γ is imaginary, at 50i cm⁻¹.", "The remaining notes are on the crystal's structure and ground state.", "Without a U, the gap in r²SCAN of a compound with moments on an open d shell can be several times too narrow."]}, "run_times": {"this_property": ["HSE06 single point (40 atoms, 20 k-points, spin-polarised): 79 s on 16 vCPUs (AMD EPYC).", "HSE06 DFPT permittivity and Born charges with their ground state (40 atoms, 20 k-points, further k-points of its own for the field's response, spin-polarised): 11 min on 32 vCPUs (AMD EPYC).", "Together these used 6.1 vCPU-hours."]}}